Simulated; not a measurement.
{"formula": "Ba6AuZn2N", "space_group": "P2_1/c", "property": "orbital make-up of the electronic states", "method": {"name": "r²SCAN, with Löwdin's projections of the states", "program": "our DFT code", "known_error": "In our tests on 61 crystals, our DFT code and VASP agreed within 0.05 eV on a centre and 1 point on a share nine times in ten, but another choice of orbitals often changes a share by 10 to 60% of itself, and typically moves a centre by 0.1 eV, or by 0.3 for an early metal's d and 0.7 for a metal's p."}, "notes": ["Our DFT code projects the states on free atoms' orbitals, made orthogonal by Löwdin's method, and our own script averages over energy, so counts and shares are approximate.", "A shell's centre is the mean energy of the middle 80% of its filled states, over all its element's atoms, and its marks are the means around their 10% and 90% points. Its count includes its share of the bonds, so a formally empty shell has one too.", "What a shell has below the lowest energy that is counted, as in the 2s bands of N, O and F, is left out, so its count can be short.", "In our tests against measurement (in arXiv:1505.05245 and arXiv:2007.11150), r²SCAN put the d states of Zn and Cd 1.6 to 3.2 eV too high.", "Energies are from the Fermi level, and states are counted down to −12 eV, or −17 for Ba 5p and Zn 3d. A shell may have gaps between its marks, so its centre is a mean and needn't be a level. Weight in a distant band can pull a mark far out, and the centre too.", "Densities of states are of both spins, and are converged to about 5%, except beside narrow peaks and in dips. Those at the Fermi level are averaged over about 0.1 eV, so beside a steep edge they take in its tail.", "The rest of the states lies in shells that aren't named, such as most elements' outer s, or in no orbital, as between the atoms. Most metals' empty p shells aren't projected on, so their neighbours' counts and shares take in part of that weight.", "The empty d shell of Ba is projected on for the shares, and not for the counts.", "The d shell of Ba is wide enough to take in part of the neighbours' states, so its weight at the Fermi level can be too high.", "These states are calculated without spin–orbit coupling, which would split Au 5d and Ba 5p."], "caution": "The crystal's structure or ground state is in some doubt; see the notes after the results.", "structure": {"cell": {"a": 7.894, "b": 8.504, "c": 13.764, "beta": 123.78}, "sites": [["Ba", "4e", 0.1575, 0.1741, 0.4444], ["Ba", "4e", 0.282, 0.7169, 0.4469], ["Ba", "4e", 0.3834, 0.0256, 0.2726], ["Au", "2a", 0, 0, 0], ["Zn", "4e", 0.212, 0.0878, 0.7487], ["N", "2d", 0.5, 0, 0.5]], "relaxed_in": "r²SCAN", "starting_structure": "a calculated one from the Alexandria database"}, "values": {"filled_shells": {"Ba 5p": {"electrons_per_atom": 6.0, "centre_eV": -14.26, "lower_mark_eV": -14.7, "upper_mark_eV": -13.9}, "Au 5d": {"electrons_per_atom": 9.9, "centre_eV": -4.9, "lower_mark_eV": -4.9, "upper_mark_eV": -4.9}, "Zn 3d": {"electrons_per_atom": 10.0, "centre_eV": -7.25, "lower_mark_eV": -7.3, "upper_mark_eV": -7.2}, "N 2p": {"electrons_per_atom": 4.8, "centre_eV": -1.96, "lower_mark_eV": -2.1, "upper_mark_eV": -1.4}}, "states_at_the_fermi_level_per_eV_per_atom": 0.56, "mean_states_per_eV_per_atom_in_ranges_from_the_fermi_level": {"−1.5 to 0 eV": 0.54, "−0.3 to 0 eV": 0.55, "0 to 0.3 eV": 0.82, "0 to 1.5 eV": 1.06}, "shares_at_the_fermi_level_percent": {"Ba 5d": 67, "N 2p": 2, "the rest": 31}, "states_at_the_fermi_level_per_eV_per_atom_of_its_element": {"Ba 5d": 0.62, "Au 5d": 0.02, "Zn 3d": 0.002, "N 2p": 0.12}}, "ground_state": {"method": "r²SCAN", "program": "our DFT code", "energy_above_hull_meV_per_atom": 57, "magnetic_order": "antiferromagnetic"}, "notes_on_the_results": {"notes": ["Within 1.5 eV of the Fermi level the density of states, per eV and atom and averaged over about 0.1 eV, is highest (1.41) at +1.05 eV. Unaveraged, it is under 0.002, as in a gap or a very light band, from about −1.69 to −1.39 eV.", "The remaining notes are on the crystal's structure and ground state.", "Only some starts reach its moments, and DFT often gives such a metal moments that the real one lacks, so this one's may not be real."]}, "run_times": {"this_property": ["Our DFT code, r²SCAN single point with density of states, 2 runs (20 atoms, 60 k-points, 432-point k-mesh for the density of states, spin-polarised): 28 min each on 16 vCPUs (Intel Xeon).", "Of these, the runs added for the analysis of the shells (methods run: r²SCAN) used 7.6 vCPU-hours.", "Of these, the runs added for the analysis of the Fermi level (methods run: r²SCAN) used 7.4 vCPU-hours.", "A calculation may also rest on runs that weren't added for it."]}}